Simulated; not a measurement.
{"formula": "CaLaMgNbO6", "space_group": "Cm", "property": "surface energy and band edges", "of": {"face": "(3 1 -1)", "terminations": ["O, with O at 0.08 Å and O at 0.85 Å beneath it as cut", "O, with O at 0.10 Å and O at 0.89 Å beneath it as cut"]}, "method": {"name": "r²SCAN on a slab", "program": "dft"}, "notes": ["The slab's two sides differ, so its energy and stress are their means, and any pair of numbers is in the order of the terminations.", "The slab is bare and stoichiometric. A learned potential (PET-OMat) chose its cut.", "The remaining notes are on the crystal's structure and ground state.", "In a wide-gap oxide of Ti, V, Nb, Ta, Mo or W, the gap in r²SCAN is typically 0 to 15% below the measured edge of absorption, by our tests."], "caution": "Some of these results are doubtful; see the notes after them.", "values": {"mean_surface_energy_J_per_m2": null, "ionisation_energy_eV": null, "electron_affinity_eV": null}, "structure": {"cell": {"a": 9.667, "b": 5.579, "c": 5.591, "beta": 125.25}, "sites": [["Ca", "2a", 0, 0, 0], ["La", "2a", 0.4983, 0, 0.4675], ["Mg", "2a", 0.7498, 0, 0.2305], ["Nb", "2a", 0.248, 0, 0.7293], ["O", "2a", 0.0082, 0, 0.5885], ["O", "2a", 0.4931, 0, 0.8812], ["O", "4b", 0.1979, 0.2443, 0.4315], ["O", "4b", 0.3032, 0.2488, 0.0255]], "relaxed_in": "r²SCAN", "starting_structure": "a calculated one from the Alexandria database", "slab": {"atoms": 60, "thickness_A": 16.7, "surface_cell": {"a": 5.59, "b": 7.9, "gamma": 90.1}}}, "ground_state": {"method": "r²SCAN", "program": "dft", "energy_above_hull_meV_per_atom": 6, "magnetic_order": "none"}, "notes_on_the_results": {"notes": ["Those differ slightly, which adds to the error of any difference between the runs, and can by itself fail a check.", "As cut, the slab has an electric field inside, from a polar cut or from charge that passes between its sides, and it wasn't relaxed. Another termination of this face needn't have one. Such a field tilts a slab's levels, and makes its energy depend on its thickness. So its figures are unreliable, and none is given as a value.", "The cut breaks 9.1 La–O (2.50 to 3.11 Å), 4.5 Ca–O (2.43 to 2.86 Å), 4.5 Mg–O (2.05 to 2.06 Å) and 4.5 Nb–O (1.97 to 2.00 Å) bonds per nm², besides 2.3 La–O (3.13 Å) contacts, for the two new faces together."], "on_the_method": {"known_error": "None applies, since it gives no value."}}, "run_times": {"this_property": ["The learned potential PET-OMat, first guess at the structure, which DFT may not use (10 atoms): 13 s on 4 vCPUs (Intel Xeon).", "The learned potential PET-OMat, screening and relaxations of candidate slabs, 6 runs (at most 128 atoms): from 80 s (1 face) to 7.9 min (12 faces) on 16 vCPUs, summing to 17 min.", "r²SCAN single point, 18 runs: from 9 s (20 atoms, 72 k-points) to 6.5 min (100 atoms, 60 k-points, cell with vacuum) on 16 vCPUs, summing to 35 min.", "r²SCAN single point, 3 runs (10 atoms): from 13 s to 15 s (both of those: 108 k-points) on 4 vCPUs, summing to 42 s.", "r²SCAN single point, 2 runs (50 atoms, cell with vacuum): 78 s (16 k-points) and 7.5 min (100 k-points) on 16 vCPUs (AMD EPYC).", "r²SCAN single point with band energies, 2 runs (10 atoms, bands at 1 k-point): 6 s (48 k-points) and 9 s (60 k-points) on 4 vCPUs.", "HSE06 single point with band energies (10 atoms, 48 k-points, bands at 5 k-points): 20 s on 16 vCPUs (AMD EPYC).", "Together these used 16 vCPU-hours.", "These runs were for 8 cuts of its faces together."]}}